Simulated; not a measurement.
{"formula": "BaTiO3", "space_group": "R3m", "property": "point defect", "of": {"defect": "Ru on Ti's site"}, "method": {"name": "DD-RSH-CAM supercell at one k-point, with the atoms relaxed from where r²SCAN left them after a search in PBEsol, and corrected for its size, with r²SCAN's changes of energy in a larger supercell of 130 atoms", "program": "VASP 6.6.1, with our DFT code for the band gap and the permittivities, and pydefect 0.10.1 for the correction", "known_error": "Only four levels of V to Ni in semiconductors were checked, which were 0.5 eV from measured ones on average and up to 1.2; those tests had no larger supercell, no relaxation in the hybrid and no 4d or 5d guest. This method failed a later check on impurities of many sorts, though it would have passed without the cases in Ge. It missed 6 of 24 measured levels, and we allowed at most a fifth. With each missed one put at a band edge, it was off by 19% of the gap on average, and a guess of mid-gap by 28%. That leaves out 82 more, which it hadn't settled or hadn't been run for. Of the 17 in hosts other than Ge it missed 3, and was off by 14%, against that guess's 25%."}, "notes": ["Charges from +4 to −4 were calculated, in a supercell of 60 atoms whose images lie 9.8 Å apart. There, at one mean-value k-point, away from Γ, VASP relaxed 49 defect structures with PBEsol, and then, with r²SCAN, the best at each charge that the defect held. A relaxation stops, often at its first step in the second functional, once it is predicted to gain under 4 meV more in the first or 8 meV in the second, and that gain is counted. One that runs out of steps may have up to 50 meV left. The size correction (after Kumagai and Oba) uses a static permittivity of 24 to 46 by axis.", "The remaining notes are on the crystal's structure and ground state.", "The gap in r²SCAN is typically 20 to 30% too narrow, by our tests."], "caution": "Some of these results are doubtful; see the notes after them.", "values": {"stable_charges": null, "transition_levels": null}, "structure": {"cell": {"a": 5.68, "c": 6.994}, "sites": [["Ba", "3a", 0, 0, 0], ["Ti", "3a", 0, 0, 0.4865], ["O", "9b", 0.1635, 0.8365, 0.3496]], "relaxed_in": "r²SCAN", "starting_structure": "a measured one from the Crystallography Open Database"}, "ground_state": {"method": "r²SCAN", "program": "our DFT code", "energy_above_hull_meV_per_atom": 0, "magnetic_order": "none"}, "notes_on_the_results": {"notes": ["VASP then relaxed the perfect cell and seven of the defect's structures in DD-RSH-CAM, on the same lattice. The perfect cell's atoms moved by up to 0.03 Å, which gained 0.18 eV, and the defect's structures were given the same moves beforehand. The valence-band top is the perfect cell's highest level, moved by r²SCAN's step from its k-point to the true top. The gap of 5.22 eV is DD-RSH-CAM's by our DFT code on r²SCAN's structure, plus the 0.26 eV by which relaxing widened it at the cell's k-point. DD-RSH-CAM's share of exact exchange falls from 100% at short range to 19% at long range, which is the inverse of the crystal's electronic permittivity, and is half way between at 0.3 Å. Where a band edge is made of d levels whose shell isn't full, DD-RSH-CAM's gap can be far too wide: by 1 to 3 eV in the monoxides from MnO to NiO (Liu et al., 2020, J. Phys.: Condens. Matter 32, 015502). In our tests it is 0.7 eV too wide in TiO₂, whose shell is empty, and in LiCoO₂, whose cobalt has no moment, it is 6.5 eV where HSE06 gives 4.2.", "With r²SCAN, VASP also relaxed the states that are stable or nearly so in a larger supercell, of 130 atoms whose images lie 12.7 Å apart, and corrected them likewise. That changed their energies by +0.64 eV at +4, +0.44 eV at +3, +0.15 eV at +2, +0.06 eV at +1, +0.01 eV at 0, +0.03 eV at −1 and +0.09 eV at −2. DD-RSH-CAM wasn't run in that cell, and its energies at those charges are given the same changes. A still larger cell might move a level by up to as much again, either way.", "Its levels in DD-RSH-CAM aren't settled, since not every run finished soundly.", "Counting from the valence-band top, the study from r²SCAN's energies, in HSE06's gap of 4.0 eV, has (+4/+3) at 0.46 eV; (+3/+2) at 0.69 eV; (+2/+1) at 0.89 eV; (+1/0) at 2.19 eV; (0/−1) at 2.48 eV; (−1/−2) at 2.65 eV. That puts (+4/+3) 3.50 eV, (+3/+2) 3.27 eV, (+2/+1) 3.07 eV, (+1/0) 1.77 eV, (0/−1) 1.48 eV and (−1/−2) 1.31 eV below HSE06's conduction-band bottom.", "These further numbers aren't settled. By DD-RSH-CAM's own states, at +4, +3, +1, 0, −1 and −2, (+3/+1) lies 0.80 eV above the valence-band top, (+1/0) lies 2.40 eV above the valence-band top, (0/−1) lies 2.47 eV below the conduction-band bottom and (−1/−2) lies 1.86 eV below the conduction-band bottom.", "The functionals r²SCAN and HSE06 agree that this defect can turn positive (a donor level) or negative (an acceptor level), but not on its charges: in r²SCAN it is stable at a charge of +4, +3, +2, +1, 0, −1 and −2; in HSE06 at +3, +2, +1, 0, −1 and −2. A level counts here however deep it is, and needn't dope the crystal. The defect has no settled list of charges in DD-RSH-CAM. Of the levels that can be compared, (+3/+2) differs most: r²SCAN and HSE06 put it 17% and 6% of the way up their gaps, and differ by 11% of the gap. Levels that aren't settled in DD-RSH-CAM are left out of this comparison, and the functionals may differ more on those. These results aren't independent: each hybrid starts from r²SCAN's structures and spins and tries no other charge, and r²SCAN takes HSE06's band edges."]}, "run_times": {"this_property": ["Our DFT code, r²SCAN DFPT permittivity and Born charges with their ground state (5 atoms, 128 k-points, further k-points of its own for the field's response): 5 s on 4 vCPUs (AMD EPYC).", "Our DFT code, RPA@r²SCAN dielectric matrix at one q-point with its ground state (5 atoms, 2×2×2 k-mesh, 585 empty bands, 150 eV screening cutoff): 3 s on 4 vCPUs (AMD EPYC).", "Our DFT code, DD-RSH-CAM single point (5 atoms, 128 k-points): 12 s on 16 vCPUs (AMD EPYC).", "Our DFT code, DD-RSH-CAM's screened stand-in single point with band energies (5 atoms, 128 k-points, bands at 2 k-points): 19 s on 16 vCPUs (AMD EPYC).", "Our DFT code, r²SCAN single point, 2 runs (5 atoms): 6 s (128 k-points) and 8 s (9×9×9 k-mesh) on 4 vCPUs (AMD EPYC).", "Our DFT code, HSE06 single point with band energies (5 atoms, 128 k-points, bands at 2 k-points): 14 s on 16 vCPUs (AMD EPYC).", "Our DFT code, r²SCAN single point with band energies (5 atoms, 250 k-points, bands at 4 k-points): 6 s on 4 vCPUs (AMD EPYC).", "Our DFT code, r²SCAN DFPT Γ-point phonons, permittivity and Born charges with their ground state (5 atoms, 128 k-points, further k-points of its own for the field's response): 19 s on 4 vCPUs (AMD EPYC).", "pydefect, finite-size charge corrections, 57 runs: 2 to 3 s each on 4 vCPUs, summing to 2.2 min.", "Its runs, timed or not, include those on the perfect crystal, and the semilocal search for the defect's structures."]}}